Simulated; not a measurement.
{"formula": "RbH2PO4", "space_group": "I-42d", "property": "the elastic constants, and the bulk, shear and Young's moduli", "method": {"name": "small strains, starting from the crystal as relaxed in LDA", "program": "our DFT code", "run_in": "LDA", "as_run": ["Our DFT code strained the relaxed crystal, in LDA."], "in_general": "The cell is strained slightly along each independent direction, its atoms are relaxed, and the elastic constants are read from the stresses, in the ground state's own method and magnetic order. The moduli are Hill's means for a dense polycrystal at 0 K. They say how a perfect crystal gives at first, and nothing of when it yields or breaks. Our DFT code, VASP or ABINIT gives the forces and stresses, and our own scripts fit the constants to them. Outside our DFT code they also relax the atoms, and they correct VASP's stress for its cutoff.", "caveats": ["In the real crystal, the H of each of the shortest hydrogen bonds lies in one of two places at random. Here it lies midway between them."]}, "notes": ["Our DFT code strained the relaxed crystal, in LDA."], "caution": "Some of these results are doubtful; see the notes after them.", "values": {"bulk_modulus_in_GPa": 37, "shear_modulus_in_GPa": 18, "Young's_modulus_in_GPa": 46}, "structure": {"cell": {"a": 7.439, "c": 7.048}, "sites": [["Rb", "4a", 0, 0, 0], ["H", "8d", 0.3569, 0.25, 0.125], ["P", "4b", 0, 0, 0.5], ["O", "16e", 0.0888, 0.6454, 0.8743]], "relaxed_in": "LDA", "starting_structure": "a calculated one from the Materials Project"}, "notes_on_the_results": {"notes": ["Elastic constants in GPa (atoms relaxed under strains of about 1%, x along a and y in the plane of a and b): C₁₁ = 107, C₁₂ = −15.5, C₁₃ = 20.3, C₃₃ = 70.5, C₄₄ = 11.9, C₆₆ = 6.1.", "A polycrystal, by Hill's mean: bulk modulus 37.1 GPa, shear modulus 18.0 GPa, Young's modulus 46.5 GPa, Poisson's ratio 0.29. The crystal is so anisotropic that the mean is only a rough guide, since Reuss's and Voigt's bounds put the shear modulus between 12.8 and 23.2 GPa."]}, "run_times": {"this_calculation": ["Our DFT code, LDA relaxation in a fixed cell for the elastic constants, 2 runs (16 atoms, 5×5×5 k-mesh): 17 s (7 steps) and 18 s (8 steps) on 16 vCPUs (AMD EPYC).", "Our DFT code, LDA relaxation in a fixed cell for the elastic constants, 3 runs (16 atoms, 5×5×5 k-mesh): from 6 s (1 step) to 61 s (6 steps) on 4 vCPUs (Intel Xeon), summing to 2.0 min.", "Together these used 17 vCPU-minutes."]}}